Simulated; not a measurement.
{"formula": "LiCa2SiN3", "space_group": "P2_1/c", "property": "band gap under pressure", "method": {"name": "r²SCAN, from cells of slightly less and more volume with the shape and atoms relaxed, at 0 K", "program": "dft", "known_error": "In our tests of r²SCAN on nine mostly stiff crystals without moments, the gap's dE/d ln V was on average 1.0 eV from the measured one and its dE/dP 7 meV per GPa, though a soft crystal's error per GPa can be many times that."}, "notes": ["The remaining notes are on the crystal's structure and ground state.", "The gap in r²SCAN is typically 20 to 30% too narrow, by our tests."], "caution": "Some of these results are doubtful; see the notes after them.", "values": {"gap_slope_with_pressure_meV_per_GPa": null, "gap_slope_with_log_volume_eV": null, "least_direct_gap_slope_with_log_volume_eV": 0.57, "hydrostatic_bulk_modulus_GPa": 67.6}, "structure": {"cell": {"a": 6.214, "b": 5.935, "c": 9.608, "beta": 95.21}, "sites": [["Li", "4e", 0.1698, 0.1365, 0.0861], ["Ca", "4e", 0.0863, 0.6913, 0.169], ["Ca", "4e", 0.4457, 0.1313, 0.8413], ["Si", "4e", 0.3469, 0.5989, 0.9246], ["N", "4e", 0.2362, 0.0254, 0.275], ["N", "4e", 0.2382, 0.6374, 0.4512], ["N", "4e", 0.3562, 0.069, 0.5797]], "relaxed_in": "r²SCAN", "starting_structure": "a calculated one from the Materials Cloud three-dimensional crystals database, as copied in the data set Massive Atomic Diversity"}, "ground_state": {"method": "r²SCAN", "program": "dft", "energy_above_hull_meV_per_atom": 49, "band_gap_eV": 3.3, "magnetic_order": "none"}, "notes_on_the_results": {"notes": ["With 2% less and more volume (steps of 0.02 in ln V), and the shape and atoms relaxed, the pressure changes by +1.51 and −1.20 GPa, which is a bulk modulus of 67.6 GPa. Each 1% of volume changes a by 0.76%, b by 0.26% and c by −0.05%, and the angles too.", "The r²SCAN gap changes by −8 meV when squeezed and by −32 meV when stretched. Those make no single slope, as the bottom of the conduction bands moves to another k-point when stretched. The squeezed side alone gives a dE/d ln V of 0.42 eV and the stretched side −1.58, and neither counts as a result.", "The least direct gap changes by −8 meV when squeezed and by +15 meV when stretched, so its dE/d ln V is 0.57 eV and its dE/dP is −8.4 meV per GPa. The two sides differ, so that slope is rough.", "A slope of under 1 eV in the volume is within the method's error, so even its sign is unsure."]}, "run_times": {"this_property": ["r²SCAN relaxation in a fixed cell, 9 runs (28 atoms, 120 k-points): from 21 s (3 steps) to 53 s (5 steps) on 16 vCPUs (AMD EPYC), summing to 4.5 min.", "r²SCAN single point with band energies, 3 runs (28 atoms): from 10 s (36 k-points, bands at 48 k-points) to 11 s (24 k-points, bands at 48 k-points) on 16 vCPUs (AMD EPYC), summing to 31 s.", "Together these used 81 vCPU-minutes."]}}